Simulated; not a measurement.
{"step": "SiClCH3* → SiCH3* + Cl*", "face": "Ru(0001)", "about": "Part of a network of reactions for the thermal atomic layer deposition of Ru on itself. The slab was cut from the crystal at rev-vdW-DF2's lattice (a = 2.711, c = 4.276 Å), and is 6.4 Å thick, with its lowest 50% of atoms held. In rev-vdW-DF2's tests of this slab with Cl, CO and an adatom, a finer k-mesh than the energies' moved an energy of adsorption by up to 0.01 eV (0.5%), a wider cell (where the site was the same) by 0.01 eV (0.6%), and more held layers by 0.07 eV (3.3%), where the percentages are of those energies' mean size.", "method": "Plane-wave PAW DFT in our DFT code. rev-vdW-DF2 made the structures and vibrations, from starts that learned potentials proposed, and r²SCAN+rVV10, optB88-vdW and RPBE are single points on those structures. optB88-vdW is close kin to rev-vdW-DF2, so their agreement shows little, and RPBE has no dispersion, so it binds large fragments too weakly. A star marks what is adsorbed. Each fragment is alone in its cell on a clean face, where a film that grows is crowded and rough. Energies are electronic, with no zero-point energy unless they say so. The slab is Ru64, with its lowest 32 atoms held, in a cell of 1.02 nm² by 25 Å, with a dipole correction. Its k-mesh is 2×2 shifted for structures and 3×3 shifted for energies, which are extrapolated from a Gaussian smearing of 0.2 eV. Each energy had a search for lower electronic states. rev-vdW-DF2's also tested for a magnet, and the other methods have spin only where it found one. Wavenumbers are with the slab held still, so by the reduced mass the stretch of a bond to one of its atoms is too low, by up to about half where that atom is much the lighter. Reactants and products are each at their lowest found, and apart, from runs that aren't among those timed here. Atoms count as bonded within 1.22 times the sum of their covalent radii plus 0.1 Å, and hollows of different stacking aren't told apart.", "search": "The learned potential PET-MAD began 18 scans and 40 guesses with the bonds half made, and refined the lowest, which it also tried at 24 other places. Another learned potential climbed from 32 copies of the lowest tops. DFT tried 2 of the lowest paths, and a lower one may exist. Moves between sites and conformers are taken to be faster than the step. One calculator jumped between all these structures, which is the likely cause of any warning on its trajectory's energy.", "known_errors": ["Against 15 barriers of small molecules on Ru, Rh, Ir and NiAl, derived from measurements (three are those of functionals that match molecular beams, one of them RPBE), the mean absolute error was 0.41 eV (46% of the mean size) in rev-vdW-DF2, 0.50 (55%) in r²SCAN+rVV10, 0.35 (39%) in optB88-vdW and 0.16 (18%) in RPBE. On average rev-vdW-DF2 put the 7 from the gas 0.56 eV (77%) too low, the 5 splittings on the surface 0.29 eV (31%) too low and the 3 recombinations 0.28 eV (22%) too high. In rev-vdW-DF2, 29 differences between them of over 0.2 eV (0.87 on average) were 58% off, and 86% had the right sign. So rev-vdW-DF2 missed our pass mark (0.2 eV and 25%, with differences under 50% off and 85% right in sign). RPBE met it. Trends between faces are barely tested. No measured case had a halogen, a precursor or a large ligand, or was on Mo or a silicide.", "A random 162 steps were searched again on PET-MAD alone, about three times as hard and from another seed. In rev-vdW-DF2 its top was over 0.1 eV lower (about 14% of a typical barrier) in 24, and that much higher in 11. Only 10 of the lower ones were converged saddles that lead to the products, and those were at most 0.5 eV lower.", "As a test of the program alone, VASP made r²SCAN+rVV10 single points on the same structures for 1099 steps of smaller fragments without spin. Its barriers differed from our DFT code's by a mean 0.004 eV (0.6% of their mean size), and by at most 0.03."], "outcome": "The top is a saddle that was converged on DFT's forces, with a negative curvature along its mode. DFT relaxations from its two sides gave the structures before and after it. Those could stop at 0.05 eV/Å, so either may be a shelf and no true minimum.", "top_above_the_reactants_eV": {"rev-vdW-DF2": 0.04, "r²SCAN+rVV10": 0.02, "optB88-vdW": 0.05, "RPBE": 0.06, "range": "0.04 eV, of values near zero (0.03 eV without RPBE)"}, "reaction_energy_eV": {"rev-vdW-DF2": -0.77, "r²SCAN+rVV10": -0.85, "optB88-vdW": -0.7, "RPBE": -0.65, "range": "0.20 eV, 27% of their mean size (0.15 eV without RPBE)", "signs": "agree"}, "rates": {"about": "By transition-state theory, at kT/h over the highest in free energy of the top and the two sides, with no tunnelling, diffusion or count of equivalent paths. Where two fragments meet, a constant is per site, and is to be multiplied by both coverages. The adsorbate's atoms vibrate harmonically on a rigid slab, with imaginary modes and those under 50 cm⁻¹ raised to that, which understates the entropy of what is loosely bound.", "°C": [200, 300, 400], "forward": {"rev-vdW-DF2_zero_point_change_to_the_top_eV": -0.01, "rev-vdW-DF2_prefactor_over_the_top_at_300_°C_per_s": "2.7e+12", "log10_rate_constant_per_s": {"rev-vdW-DF2": [12.1, 12.1, 12.2], "r²SCAN+rVV10": [12.3, 12.3, 12.3], "optB88-vdW": [11.9, 12.0, 12.1], "RPBE": [11.8, 11.9, 12.0], "range": [0.5, 0.4, 0.3], "range_without_RPBE": [0.4, 0.3, 0.2]}}, "backward": {"rev-vdW-DF2_zero_point_change_to_the_top_eV": 0.0, "rev-vdW-DF2_prefactor_over_the_top_at_300_°C_per_s": "3.3e+12", "log10_rate_constant_per_s": {"rev-vdW-DF2": [3.9, 5.4, 6.5], "r²SCAN+rVV10": [3.2, 4.9, 6.0], "optB88-vdW": [4.5, 5.9, 6.9], "RPBE": [4.9, 6.3, 7.2], "range": [1.7, 1.4, 1.2], "range_without_RPBE": [1.3, 1.0, 0.9]}}}, "in_rev-vdW-DF2": {"apart": {"SiClCH3*": "Si to 3 Ru; Cl to 1 Ru", "SiCH3*": "Si to 3 Ru", "Cl*": "Cl to 3 Ru"}, "along_the_path": {"before": {"eV_against_the_top_on_the_structures_mesh": -0.05, "parting_Si5–Cl6_Å": 2.28, "bonded": "Si to 3 Ru; Cl to 1 Ru"}, "top": {"eV_against_the_top_on_the_structures_mesh": 0.0, "parting_Si5–Cl6_Å": 2.5, "bonded": "Si to 3 Ru; Cl to 1 Ru"}, "after": {"eV_against_the_top_on_the_structures_mesh": -0.67, "parting_Si5–Cl6_Å": 3.48, "bonded": "Si to 3 Ru; Cl to 3 Ru"}}, "at_the_top": {"bonds_to_the_slab_Å": {"Si5–Ru(s)": [2.35, 2.35, 2.67], "Cl6–Ru(s)": [2.42]}, "own_bonds_Å": {"C1–H2": 1.1, "C1–H3": 1.1, "C1–H4": 1.1, "C1–Si5": 1.88, "Si5–Cl6": 2.5}, "bader_charge_e": 0.18, "bader_charges_e": {"C1": -0.71, "H2": 0.04, "H3": 0.04, "H4": 0.04, "Si5": 1.32, "Cl6": -0.55}, "work_function_eV": {"clean": 5.3, "with_it": 4.89}, "d_band_centre_of_the_bonded_atoms_when_clean_eV": -1.46, "largest_move_of_a_slab_atom_Å": 0.09, "wavenumbers_cm-1": "80i 41 83 119 159 162 221 243 291 695 727 759 1211 1387 1389 2941 3031 3034", "structure_Å": "C1 0.00 0.00 3.66; H2 0.90 0.40 4.16; H3 -0.89 0.39 4.17; H4 0.00 -1.10 3.72; Si5 -0.01 0.47 1.85; Cl6 -0.03 2.91 2.42; Ru(s) -0.02 2.44 0.05; Ru(s) 1.41 0.02 0.04; Ru(s) -1.44 0.02 0.04"}}, "run_times": ["a search for a fragment's poses with the learned potential PET-MAD (70 atoms): 394 s on 16 vCPUs (Intel Xeon).", "a search for a step's saddles with the learned potential PET-MAD (70 atoms): 442 s on 16 vCPUs (AMD EPYC).", "rev-vdW-DF2 search for a saddle and its ends in our DFT code, with the learned potential PET-MAD choosing the steps (70 atoms): 475 s on 16 vCPUs (AMD EPYC).", "rev-vdW-DF2 relaxation of a slab in our DFT code (64 atoms): 29 s on 16 vCPUs (AMD EPYC).", "rev-vdW-DF2 single point on a slab in our DFT code, with a search for lower electronic states, 3 runs (64 to 70 atoms): 18 to 319 s each on 16 vCPUs (AMD EPYC).", "r²SCAN+rVV10 single point on a slab in our DFT code, with a search for lower electronic states, 2 runs (64 to 70 atoms): 115 to 361 s each on 16 vCPUs (AMD EPYC, Intel Xeon).", "optB88-vdW single point on a slab in our DFT code, with a search for lower electronic states, 2 runs (64 to 70 atoms): 35 to 79 s each on 16 vCPUs (AMD EPYC).", "RPBE single point on a slab in our DFT code, with a search for lower electronic states, 2 runs (64 to 70 atoms): 31 to 44 s each on 16 vCPUs (AMD EPYC).", "searches for saddles and their ends with a learned potential, and not DFT (70 atoms): 16 s on one shared H100.", "rev-vdW-DF2 force constants of an adsorbate by finite differences in our DFT code (70 atoms): 777 s on 16 vCPUs (Intel Xeon)."]}